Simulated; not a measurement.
{"formula": "AlRuO4", "space_group": "P2_1/c", "property": "orbital make-up of the electronic states", "method": {"name": "r²SCAN, with Löwdin's projections of the states", "program": "our DFT code", "known_error": "In our tests on 61 crystals, our DFT code and VASP agreed within 0.05 eV on a centre and 1 point on a share nine times in ten, but another choice of orbitals often changes a share by 10 to 60% of itself, and typically moves a centre by 0.1 eV, or by 0.3 for an early metal's d and 0.7 for a metal's p."}, "notes": ["Our DFT code projects the states on free atoms' orbitals, made orthogonal by Löwdin's method, and our own script averages over energy, so counts and shares are approximate.", "A shell's centre is the mean energy of the middle 80% of its filled states, over all its element's atoms, and its marks are the means around their 10% and 90% points. Its count includes its share of the bonds, so a formally empty shell has one too.", "What a shell has below the lowest energy that is counted, as in the 2s bands of N, O and F, is left out, so its count can be short.", "Energies are from the valence-band top, and states are counted down to −12 eV. A shell may have gaps between its marks, so its centre is a mean and needn't be a level. Weight in a distant band can pull a mark far out, and the centre too.", "The shares of the highest filled and the lowest empty state are means over any states that are degenerate with them. Those within 0.3 eV can differ, since a flatter band nearby can outweigh that state.", "The rest of the states lies in shells that aren't named, such as most elements' outer s, or in no orbital, as between the atoms. Most metals' empty p shells aren't projected on, so their neighbours' counts and shares take in part of that weight.", "The remaining notes are on the crystal's structure and ground state.", "r²SCAN can choose the wrong magnetic order, or give one to a crystal that really has none."], "caution": "The crystal's structure or ground state is in some doubt; see the notes after the results.", "structure": {"cell": {"a": 5.343, "b": 4.495, "c": 5.357, "beta": 114.05}, "sites": [["Al", "2a", 0, 0, 0], ["Ru", "2d", 0.5, 0, 0.5], ["O", "4e", 0.1496, 0.1975, 0.3456], ["O", "4e", 0.3424, 0.692, 0.6476]], "relaxed_in": "r²SCAN", "starting_structure": "a calculated one from the Alexandria database"}, "values": {"filled_shells": {"Al 3p": {"electrons_per_atom": 0.6, "centre_eV": -4.84, "lower_mark_eV": -7.2, "upper_mark_eV": -2.2}, "Ru 4d": {"electrons_per_atom": 5.6, "centre_eV": -4.41, "lower_mark_eV": -7.4, "upper_mark_eV": -0.8}, "O 2p": {"electrons_per_atom": 4.9, "centre_eV": -3.67, "lower_mark_eV": -6.9, "upper_mark_eV": -1.1}}, "shares_within_0.3_eV_of_the_valence_band_top_percent": {"O 2p": 66, "Ru 4d": 32, "the rest": 2}, "shares_within_0.3_eV_of_the_conduction_band_bottom_percent": {"Ru 4d": 72, "O 2p": 23, "Al 3p": 1, "the rest": 3}, "shares_of_the_highest_filled_state_percent": {"O 2p": 65, "Ru 4d": 33, "the rest": 2}, "shares_of_the_lowest_empty_state_percent": {"Ru 4d": 75, "O 2p": 19, "Al 3p": 2, "the rest": 4}}, "ground_state": {"method": "r²SCAN", "program": "our DFT code", "energy_above_hull_meV_per_atom": 7, "magnetic_order": "antiferromagnetic"}, "notes_on_the_results": {"notes": ["The remaining notes are on the crystal's structure and ground state.", "The crystal lies 7 meV per atom above another structure of this formula, one from our own calculations in space group I4_1md.", "Without a U, the gap in r²SCAN of a compound with moments on an open d shell can be several times too narrow.", "The ground state leaves out spin–orbit coupling, which is strong on Ru, and can change or remove the moments, and with them the order and any gap."]}, "run_times": {"this_property": ["Our DFT code, r²SCAN single point with density of states (24 atoms, 126 k-points, 858-point k-mesh for the density of states, spin-polarised): 34 s on 16 vCPUs (AMD EPYC)."]}}